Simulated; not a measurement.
{"formula": "AgTaO3", "space_group": "R3c", "property": "Seebeck coefficient against doping and temperature", "of": {"carriers": "electrons"}, "method": {"name": "Boltzmann equation at a constant relaxation time, on r²SCAN's bands with spin–orbit coupling", "program": "The DFT code and BoltzTraP2 26.3.1", "known_error": "In our only tests with gaps over 1 eV in r²SCAN, on three oxides and TiCoSb, whose gaps reach 2.2 eV, it fell short of all 14 measured coefficients, typically by a third."}, "notes": ["BoltzTraP2 interpolated the bands from 396 k-points that symmetry leaves distinct, and misses further points near the edges by about 1 meV.", "Each mass is that of one parabolic band with as many electrons and the same conductivity or Seebeck coefficient.", "The values without an axis are for grains of all orientations side by side.", "While one sign of carrier conducts, the coefficient depends on how the relaxation time changes with energy, and not on its length. The second set of values has scattering in proportion to the density of states, which in doped crystals missed measurements by more, nearly always falling short, and sometimes had the wrong sign.", "The highest power factor is sought among the dopings of 10¹⁷ to 10²¹ per cm³ that give the coefficient the carriers' own sign, and leave the Fermi level within 0.5 eV of the gap.", "Doping only moves the Fermi level in the static crystal's bands, which is crude at 10²¹ per cm³. Phonon drag and polarons are left out, and whether the crystal can be so doped or so heated isn't calculated.", "The remaining notes are on the crystal's structure and ground state.", "The crystal's structure is within 0.1 Å of space group R-3c.", "r²SCAN puts Cu's and Ag's filled d levels too high, so such a compound's gap is typically 0.8 to 1.5 eV too narrow, and can close."], "values": {"net_doping_per_cm3": [1e+18, 1e+19, 1e+20, 1e+21], "seebeck_coefficient_microvolt_per_K": {"300 K": [-596, -399, -214, -72], "600 K": [-694, -496, -301, -121], "900 K": [-740, -542, -344, -154]}, "seebeck_coefficient_with_scattering_by_density_of_states_microvolt_per_K": {"300 K": [-521, -325, -146, -60], "600 K": [-636, -438, -248, -103], "900 K": [-700, -502, -307, -135]}, "seebeck_coefficient_by_axis_microvolt_per_K": {"a": {"300 K": [-596, -399, -214, -72], "600 K": [-694, -496, -301, -121], "900 K": [-740, -542, -345, -155]}, "c": {"300 K": [-595, -398, -213, -72], "600 K": [-694, -496, -300, -121], "900 K": [-740, -541, -344, -154]}}, "conductivity_over_relaxation_time_1e18_per_ohm_m_s": {"300 K": [0.053, 0.53, 5.2, 47], "600 K": [0.049, 0.49, 4.8, 45], "900 K": [0.046, 0.46, 4.6, 43]}, "conductivity_over_relaxation_time_by_axis_1e18_per_ohm_m_s": {"a": {"300 K": [0.052, 0.51, 5.1, 45], "600 K": [0.047, 0.47, 4.7, 44], "900 K": [0.045, 0.44, 4.4, 42]}, "c": {"300 K": [0.057, 0.57, 5.6, 50], "600 K": [0.052, 0.52, 5.1, 48], "900 K": [0.049, 0.49, 4.8, 46]}}, "fermi_level_above_the_conduction_band_bottom_eV": {"300 K": [-0.11, -0.05, 0.02, 0.14], "600 K": [-0.28, -0.16, -0.04, 0.13], "900 K": [-0.48, -0.3, -0.12, 0.11]}, "conductivity_mass_in_electron_masses": {"300 K": [0.53, 0.53, 0.54, 0.6], "600 K": [0.58, 0.58, 0.58, 0.63], "900 K": [0.61, 0.61, 0.62, 0.65]}, "seebeck_mass_in_electron_masses": {"300 K": [2.2, 2.2, 2.3, 2.5], "600 K": [2.4, 2.4, 2.4, 2.3], "900 K": [2.2, 2.2, 2.2, 2.1]}, "highest_power_factor_over_relaxation_time_1e10_W_per_m_K2_s": {"300 K": 30, "600 K": 70, "900 K": 100}, "doping_at_that_power_factor_per_cm3": {"300 K": 4e+20, "600 K": 6e+20, "900 K": 9e+20}, "seebeck_coefficient_at_that_power_factor_microvolt_per_K": {"300 K": -122, "600 K": -158, "900 K": -166}, "gap_of_these_bands_eV": 2.28}, "structure": {"cell": {"a": 5.522, "c": 13.766}, "sites": [["Ag", "6a", 0, 0, 0], ["Ta", "6a", 0, 0, 0.2511], ["O", "18b", -0.0006, 0.4417, 0.4982]], "relaxed_in": "r²SCAN", "starting_structure": "a measured one from the Crystallography Open Database"}, "ground_state": {"method": "r²SCAN", "program": "dft", "energy_above_hull_meV_per_atom": 0, "magnetic_order": "none"}, "notes_on_the_results": {"notes": ["The bands have a gap of 2.28 eV, against a gap of 2.34 eV without spin–orbit coupling.", "Within 0.3 eV of their bottom, the conduction bands have minima at the zone-boundary point k = (0, 0.5, 1) (3 valleys) and at Γ (one valley, shared by 2 bands, 0.04 eV higher). Here k is in the reciprocal axes of the conventional cell. Valleys with a barrier of under 15 meV between them count as one."]}, "run_times": {"this_property": ["r²SCAN+SOC single point with band energies, 3 runs (10 atoms, 4×4×4 k-mesh): from 10 s (bands at 44 k-points) to 27 s (bands at 185 k-points) on 16 vCPUs (AMD EPYC), summing to 62 s.", "BoltzTraP2, band interpolation and Boltzmann transport (10 atoms, 24 bands, 396 irreducible k-points): 15 s on 4 vCPUs (Intel Xeon).", "BoltzTraP2, band interpolation and search for valleys (10 atoms, 24 bands, 396 irreducible k-points): 5 s on 4 vCPUs (Intel Xeon).", "Together these used 18 vCPU-minutes."]}}